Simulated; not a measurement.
{"formula": "Gd2W3O12", "space_group": "Pbcn", "property": "Bader charges", "method": {"name": "r²SCAN, with Bader's analysis of the density", "program": "our DFT code", "known_error": "In our tests on over 100 crystals, our DFT code's and VASP's mean charges of an element differed by 0.01 e in the median, and by about 0.3 e at most, in perchlorates, where our DFT code's match a calculation with all the electrons."}, "notes": ["A Bader charge is not an oxidation state: in a salt it's usually smaller, and in an alloy it also counts how the atoms share the space.", "Our own script averages the atoms' charges, and gives any maximum of the density on a bond between two like atoms of a non-metal or metalloid to those atoms.", "The values leave out spin–orbit coupling.", "The remaining notes are on the crystal's structure and ground state.", "In a wide-gap oxide of Ti, V, Nb, Ta, Mo or W, the gap in r²SCAN is typically 0 to 15% below the measured edge of absorption, by our tests.", "r²SCAN can choose the wrong magnetic order, or give one to a crystal that really has none."], "caution": "The crystal's structure or ground state is in some doubt; see the notes after the results.", "values": {"mean_charges_e": {"Gd": 2.31, "W": 2.99, "O": -1.13}, "mean_basin_volumes_Å3": {"Gd": 15.2, "W": 12.2, "O": 19.9}}, "structure": {"cell": {"a": 14.23, "b": 10.165, "c": 10.266}, "sites": [["Gd", "8d", 0.1178, 0.2508, 0.0312], ["W", "4c", 0, 0.5254, 0.25], ["W", "8d", 0.1425, 0.1095, 0.3853], ["O", "8d", 0.0342, 0.1807, 0.433], ["O", "8d", 0.0614, 0.3741, 0.8628], ["O", "8d", 0.0816, 0.4241, 0.1661], ["O", "8d", 0.1386, 0.0628, 0.9128], ["O", "8d", 0.1607, 0.1401, 0.2169], ["O", "8d", 0.2351, 0.1801, 0.4778]], "relaxed_in": "r²SCAN", "starting_structure": "a calculated one from the Alexandria database"}, "ground_state": {"method": "r²SCAN", "program": "our DFT code", "energy_above_hull_meV_per_atom": 32, "magnetic_order": "antiferromagnetic", "kind_of_order_is_decided_in_this_method": false}, "notes_on_the_results": {"notes": ["The basins leave out 18% of the cell, where the density is under 0.001 electrons per bohr³.", "The remaining notes are on the crystal's structure and ground state.", "The crystal lies 32 meV per atom above another structure of this formula, one from the Materials Project in space group C2/c.", "The magnetic order is undecided, since the lowest states are too close to rank with confidence."]}, "run_times": {"this_property": ["Our DFT code, r²SCAN single point with Bader charges (68 atoms, 36 k-points, spin-polarised): 15 min on 16 vCPUs (Intel Xeon)."]}}